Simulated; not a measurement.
{"material": "amorphous In₅₀Si₃₀Zn₂₀ oxide", "nominal_atomic_percent": {"In": 19.61, "O": 60.78, "Si": 11.76, "Zn": 7.84}, "how_its_cells_were_made": "The learned potential PET-MAD-S 1.6 cooled 6 melts of about 102 atoms (starting temperature 3400 to 3900 K) at 74 to 86 K/ps, with its pressure corrected to DFT's, to 45% of their starting temperature, and then to 300 K in a few ps. VASP, in r²SCAN+rVV10 without spin, then relaxed each glass's atoms and volume at 0 K. Springs kept the hot anions from pairing. So fast a quench leaves more disorder than a real glass has, and the composition may really crystallise or unmix.", "cell": "Number 4 of 6. One cell's values scatter about the glass's.", "atoms_in_the_cell": {"In": 20, "O": 62, "Si": 12, "Zn": 8}, "structure": {"method": "A learned potential's quench, last relaxed in r²SCAN+rVV10 by our DFT code.", "cubic_cell_side_angstrom": 10.953, "positions_angstrom": {"In": [[8.67, 7.76, 1.35], [1.49, 1.41, 3.26], [9.45, 2.52, 2.46], [4.84, 0.85, 9.59], [7.29, 2.75, 7.44], [4.56, 7.27, 5.1], [5.72, 5.88, 0.39], [2.98, 5.99, 1.98], [5.51, 8.77, 2.35], [1.5, 2.59, 10.93], [9.82, 1.22, 9.26], [4.73, 2.57, 2.1], [1.35, 6.33, 6.3], [1.91, 1.19, 7.81], [7.82, 10.12, 6.84], [3.4, 8.44, 10.28], [10.0, 1.64, 5.62], [7.73, 10.77, 0.37], [1.7, 9.71, 5.6], [3.56, 3.81, 4.94]], "O": [[10.23, 3.46, 9.46], [1.29, 8.98, 10.19], [10.25, 9.11, 2.06], [9.48, 0.89, 3.75], [5.86, 10.38, 6.7], [3.51, 10.52, 10.69], [0.95, 7.97, 5.0], [7.69, 8.38, 7.89], [3.07, 6.46, 10.76], [9.82, 6.12, 0.43], [0.97, 6.72, 1.94], [0.9, 1.08, 9.66], [3.09, 2.91, 6.8], [8.19, 1.93, 0.9], [0.13, 2.93, 4.26], [9.05, 0.73, 7.32], [8.21, 8.2, 10.35], [4.5, 8.83, 8.53], [5.43, 6.87, 6.86], [1.82, 10.55, 1.92], [5.98, 6.47, 9.39], [6.37, 8.2, 4.23], [0.32, 2.01, 1.61], [7.34, 4.32, 10.86], [6.47, 10.52, 9.76], [7.51, 9.57, 2.01], [3.18, 5.75, 5.58], [10.48, 4.64, 2.46], [0.88, 4.91, 7.93], [0.28, 2.35, 7.26], [2.02, 4.57, 3.37], [7.81, 2.14, 9.37], [9.32, 3.89, 7.01], [3.11, 1.68, 1.09], [6.34, 1.85, 3.13], [6.78, 4.74, 7.61], [9.12, 6.28, 8.61], [8.98, 7.32, 3.42], [5.23, 8.09, 0.39], [4.2, 4.88, 8.28], [8.09, 3.72, 3.57], [1.13, 4.67, 0.24], [1.19, 10.04, 7.62], [3.66, 9.12, 5.97], [7.81, 6.4, 5.34], [4.51, 10.61, 2.19], [5.67, 3.92, 4.71], [1.58, 7.44, 8.13], [10.18, 8.69, 8.54], [4.52, 4.61, 1.56], [3.07, 2.65, 9.35], [10.95, 5.46, 5.01], [8.64, 9.21, 5.13], [3.99, 7.44, 3.09], [7.55, 2.1, 5.53], [7.02, 6.51, 1.88], [3.36, 2.18, 3.72], [1.07, 0.6, 5.19], [5.33, 2.42, 8.19], [5.71, 2.17, 0.12], [9.65, 10.73, 10.7], [3.7, 0.2, 7.82]], "Si": [[7.21, 2.71, 10.8], [6.82, 2.87, 4.27], [3.25, 0.04, 1.28], [0.14, 5.53, 1.21], [3.95, 3.28, 8.12], [10.68, 3.76, 7.9], [5.58, 5.77, 7.98], [0.47, 4.47, 3.86], [4.47, 9.82, 7.24], [8.84, 7.86, 8.9], [7.92, 7.83, 4.61], [0.83, 8.81, 8.64]], "Zn": [[6.24, 8.52, 9.5], [8.4, 5.63, 6.9], [1.86, 5.76, 9.46], [0.31, 10.08, 0.65], [9.0, 10.11, 3.26], [7.77, 5.55, 3.37], [0.06, 7.82, 3.34], [8.98, 4.96, 10.02]]}}, "density": {"method": "The volume that VASP's r²SCAN+rVV10 gave after the learned potential's quench.", "known_error": "It was 4% from the measured density (root mean square) in 45 oxide glasses and dense films.", "g_per_cm3": 5.24}, "thermal_conductivity": {"method": "Calculated by the harmonic theory of Allen and Feldman, in r²SCAN+rVV10 without spin, by our plane-wave PAW DFT code. That relaxed the cell's atoms again at its volume, to 0.003 eV/Å, and found its force constants by perturbation theory, at 500 eV and Γ. They were interpolated to 4×4×4 wavevectors, with the long-ranged forces of the Born charges. A mode's diffusivity sums its couplings to the others by the heat flux, and we gave that sum's delta function a Gaussian's standard deviation of 1.1 meV, which is four spacings of the lower half of the modes. The modes have Bose–Einstein statistics, and the structure is frozen at every temperature. Anharmonicity, the long free paths of sound waves, any electrons' heat and a film's interfaces are left out.", "known_error": "It usually reads low, and it failed its check on films. For about 55 bulk oxide glasses at room temperature, it gave a median 0.8 of the measured value, and 0.65 to 1.1 for eight in ten. About a quarter of those were measured as diffusivities, which we multiplied by our own heat capacities. For 19 oxide and nitride films the median was 0.8 too, but that range was 0.5 to 1.6, and it predicted the changes between one laboratory's films no better than assuming none. In–Zn and In–Ga–Zn oxides read 0.45 to 0.75, and no oxide of Hf or Zr could be checked. Other temperatures are nearly unchecked, and the cold values can be much lower still, as Si₃N₄'s was at 100 K.", "at_300_k_w_per_m_k": 0.627, "along_x_y_and_z_at_300_k_w_per_m_k": [0.647, 0.623, 0.612], "by_temperature_w_per_m_k": {"100 K": 0.384, "150 K": 0.486, "200 K": 0.55, "250 K": 0.595, "300 K": 0.627, "400 K": 0.669, "500 K": 0.694, "600 K": 0.709}}, "dielectric_response": {"method": "Perturbation theory in r²SCAN+rVV10 by our DFT code, on a shifted 2×2×2 mesh, with the ions' part from the harmonic modes at Γ. One soft mode can dominate that part in a cell.", "known_error": "These weren't themselves checked against measurements. In 356 oxide cells both constants were a median 2% above those of a method in VASP, whose static constant erred by about 25% against measured oxides. That one was 1.6 to 1.8 times too high for five of nine films with much La or Zr, and only 0.4 to 0.6 of the four highest measured constants, those of Nb₂O₅, SrTa₂O₆, LaLuO₃ and a bismuth borate.", "electronic_dielectric_constant": 3.53, "static_dielectric_constant": 12.3, "mean_born_charges_e": {"In": 3.21, "O": -1.93, "Si": 3.17, "Zn": 2.19}}, "run_times": ["r²SCAN+rVV10 relaxation, perturbation theory with a field and Allen–Feldman sums in our DFT code (102 atoms): 526 s on 16 vCPUs (AMD EPYC)."]}